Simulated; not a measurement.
{"material": "amorphous Ti₄₈La₃₅Hf₁₇ oxide", "family": "optical oxide films and glasses", "design": {"base": "Ti", "second": "Hf", "second_percent": 17, "third": "La", "third_percent": 35, "fourth": null, "fourth_percent": 0}, "nominal_atomic_percent": {"Hf": 6.02, "La": 12.39, "O": 64.6, "Ti": 16.99}, "method": "One cell of this glass, which learned potentials quenched from the melt and DFT then relaxed. One cell's values scatter about the glass's. Springs kept the hot anions from pairing. So fast a quench leaves more disorder than a real glass has, and the composition may really crystallise or unmix. VASP then calculated the cells in r²SCAN+rVV10 at one k-point, without spin. A cell counts as relaxed if no force is over 0.15 eV/Å. A learned potential proposes how the ions follow a strain or a field, and directions in which it slides are pinned. That can leave one cell's modulus a fifth too high. The moduli are Voigt's averages, an upper bound. Neighbours are counted within 1.32 times the cation's usual distance to its three nearest anions, and their means are over the cations. The mean bond length averages each kind of bond's median. The formation energy is from the elements' crystals and molecules, whose runs had their own cutoff and k-meshes, with no correction. The electrons' responses are plain r²SCAN's. The spectrum is of independent electrons on a finer mesh, with the empty bands raised by HSE06's shift. Tauc's line is fitted where α is 30,000 to 200,000 per cm, and no gap is given where it ends well below the cells' lowest transitions. The index is at 633 nm, from ε∞ in a finite field, with that spectrum's dispersion.", "check_against_measurements": {"summary": "Against measurements on dense films and bulk glasses of oxides and oxynitrides, this method's mean error, and its root-mean-square error in a change, were: density 1% low and 5% (45 cases); Young's modulus 18% low and 21% (29 cases); index 1% high and 3% (34 cases); dielectric constant κ 3% low and 37% (76 cases); Tauc gap 13% low and 23% (31 cases, and 1 with no value). Over amorphous materials of all sorts, they were 1% high and 2% for 50 bond lengths, and 1% high and 13% for 53 coordination numbers. No formation energy or thermal conductivity was compared.", "properties": {"density": {"bar": "met", "least_change_taken_as_resolved": "12%"}, "Young's modulus": {"bar": "missed, with an error in a change of 21% (23% among films), against a bar of 11% and 64% for predicting no change", "least_change_taken_as_resolved": "26%"}, "refractive index": {"bar": "missed, with an error in a change of 4.1% among films, against a bar of 3.5% and 19% for predicting no change", "least_change_taken_as_resolved": "7%"}, "dielectric constant κ": {"bar": "missed, with an error in a change of 37% (45% among films), against a bar of 15% and 90% for predicting no change", "least_change_taken_as_resolved": "57%"}, "Tauc gap": {"bar": "missed, with an error in a change of 23%, against a bar of 9% and 39% for predicting no change", "least_change_taken_as_resolved": "26%"}, "mean bond length": {"bar": "missed, with an error in a change of 2.7% among films, against a bar of 2% and 22% for predicting no change", "least_change_taken_as_resolved": "4%"}, "mean coordination number": {"bar": "missed, with an error in a change of 13% (15% among films), against a bar of 10% and 69% for predicting no change", "least_change_taken_as_resolved": "17%"}}}, "known_limit": "In the comparison with measurements, five of nine films with much La or Zr had a calculated κ of 1.6 to 1.8 times the measured one, though two of LaLuO₃ had a third too little. So a rise in κ that comes from adding either may not be real.", "atoms_in_the_cell": {"Hf": 6, "La": 14, "O": 67, "Ti": 17}, "density_g_per_cm3": 5.905, "youngs_modulus_gpa": 111.276, "mean_coordination": 6.432, "mean_bond_length_angstrom": 2.216, "formation_energy_ev_per_atom": -3.606, "bulk_modulus_gpa": 92.893, "shear_modulus_gpa": 42.787, "failures": [], "structure_from_the_learned_potential": {"cubic_cell_side_angstrom": 11.142, "positions_angstrom": {"Hf": [[7.253, 6.097, 1.791], [2.952, 9.802, 0.245], [10.104, 6.814, 3.038], [9.27, 10.631, 1.389], [3.161, 0.552, 8.667], [4.692, 4.887, 3.817]], "La": [[4.837, 2.035, 0.732], [5.651, 2.746, 6.783], [9.094, 2.97, 1.413], [10.062, 5.185, 7.041], [9.426, 0.763, 4.981], [2.066, 7.096, 8.743], [6.961, 8.027, 4.713], [1.642, 4.842, 1.122], [0.921, 1.505, 0.089], [2.568, 2.128, 3.75], [3.272, 9.373, 6.168], [0.918, 10.072, 3.367], [11.046, 10.226, 8.471], [7.795, 8.037, 8.758]], "O": [[2.98, 2.476, 6.326], [4.769, 10.585, 1.212], [10.404, 0.527, 2.647], [3.862, 7.384, 7.213], [4.695, 4.847, 5.988], [2.696, 4.444, 4.588], [8.504, 2.581, 3.752], [6.994, 0.859, 7.913], [8.636, 5.219, 9.01], [5.157, 6.006, 1.808], [8.039, 4.912, 0.293], [1.279, 5.915, 6.169], [3.227, 5.832, 10.515], [4.301, 8.166, 0.324], [7.791, 0.119, 2.934], [0.692, 7.723, 4.168], [3.027, 10.862, 4.209], [8.238, 7.525, 2.704], [3.097, 9.046, 2.522], [4.45, 7.068, 4.285], [1.281, 1.337, 8.899], [6.715, 6.829, 6.76], [10.658, 3.909, 11.058], [7.8, 9.433, 0.92], [5.497, 6.804, 9.185], [10.432, 8.787, 2.076], [10.662, 10.096, 10.979], [5.979, 4.471, 8.255], [4.941, 1.063, 3.124], [8.215, 4.084, 6.038], [2.688, 9.735, 9.271], [5.69, 8.716, 2.589], [8.75, 10.282, 9.007], [1.681, 10.854, 1.359], [9.767, 7.764, 7.43], [6.898, 1.012, 5.341], [2.752, 3.261, 10.806], [6.811, 2.494, 1.775], [2.643, 6.295, 2.684], [9.691, 7.563, 10.215], [6.056, 3.33, 4.344], [7.357, 9.438, 6.697], [10.416, 0.912, 7.151], [8.837, 0.916, 0.058], [3.08, 4.852, 8.12], [0.701, 3.495, 6.917], [4.61, 10.997, 7.293], [3.218, 0.615, 10.694], [8.832, 5.007, 2.815], [1.485, 8.177, 11.025], [4.309, 2.339, 8.892], [0.157, 5.688, 9.156], [5.381, 4.422, 10.743], [6.298, 10.421, 10.2], [6.705, 7.339, 0.209], [1.067, 8.586, 6.957], [5.385, 9.895, 4.889], [9.585, 6.735, 5.038], [7.29, 2.533, 9.923], [1.933, 11.118, 7.002], [10.712, 6.366, 1.031], [0.653, 1.333, 4.957], [3.981, 3.58, 2.44], [10.182, 9.655, 5.178], [1.219, 2.731, 1.97], [0.304, 5.202, 3.433], [6.648, 5.692, 3.825]], "Ti": [[9.987, 5.538, 10.386], [6.769, 1.549, 3.37], [7.631, 0.393, 9.621], [5.208, 6.105, 7.317], [10.873, 8.27, 0.293], [0.934, 1.576, 6.771], [4.943, 6.485, 10.862], [6.094, 9.236, 0.662], [2.377, 4.224, 6.507], [3.841, 4.003, 9.608], [4.122, 7.523, 2.564], [10.714, 8.111, 5.896], [7.101, 4.245, 9.777], [7.792, 4.207, 4.342], [4.545, 10.355, 3.222], [1.586, 6.024, 4.28], [6.335, 10.858, 6.548]]}}, "structure_relaxed_by_dft": {"cubic_cell_side_angstrom": 11.129, "positions_angstrom": {"Hf": [[7.252, 6.103, 1.789], [2.929, 9.786, 0.23], [10.098, 6.807, 3.031], [9.257, 10.595, 1.388], [3.162, 0.55, 8.643], [4.694, 4.894, 3.818]], "La": [[4.814, 2.037, 0.739], [5.674, 2.757, 6.794], [9.093, 2.943, 1.438], [10.056, 5.185, 7.049], [9.404, 0.768, 4.995], [2.082, 7.089, 8.734], [6.956, 8.027, 4.704], [1.629, 4.822, 1.122], [0.901, 1.505, 0.054], [2.583, 2.124, 3.761], [3.261, 9.349, 6.148], [0.909, 10.098, 3.367], [11.052, 10.195, 8.425], [7.775, 8.05, 8.753]], "O": [[2.993, 2.476, 6.323], [4.758, 10.576, 1.189], [10.353, 0.548, 2.638], [3.874, 7.385, 7.198], [4.689, 4.853, 5.985], [2.701, 4.458, 4.578], [8.489, 2.579, 3.753], [6.975, 0.848, 7.904], [8.642, 5.198, 9.004], [5.154, 6.007, 1.811], [8.034, 4.904, 0.303], [1.298, 5.924, 6.174], [3.22, 5.813, 10.522], [4.278, 8.148, 0.324], [7.766, 0.096, 2.96], [0.698, 7.735, 4.156], [3.023, 10.842, 4.191], [8.237, 7.529, 2.712], [3.083, 9.048, 2.495], [4.426, 7.071, 4.275], [1.293, 1.361, 8.861], [6.715, 6.838, 6.756], [10.65, 3.903, 11.074], [7.759, 9.426, 0.958], [5.469, 6.792, 9.18], [10.411, 8.79, 2.068], [10.647, 10.071, 10.942], [5.996, 4.48, 8.252], [4.927, 1.058, 3.113], [8.228, 4.06, 6.042], [2.636, 9.719, 9.248], [5.667, 8.712, 2.581], [8.746, 10.266, 8.989], [1.649, 10.833, 1.333], [9.757, 7.765, 7.437], [6.873, 1.032, 5.346], [2.731, 3.244, 10.781], [6.808, 2.456, 1.769], [2.632, 6.295, 2.669], [9.644, 7.535, 10.238], [6.056, 3.336, 4.336], [7.384, 9.449, 6.657], [10.392, 0.93, 7.151], [8.843, 0.905, 0.057], [3.086, 4.843, 8.112], [0.699, 3.506, 6.873], [4.604, 10.935, 7.311], [3.216, 0.602, 10.664], [8.826, 5.012, 2.821], [1.49, 8.148, 10.999], [4.314, 2.331, 8.886], [0.167, 5.687, 9.168], [5.38, 4.418, 10.732], [6.299, 10.351, 10.143], [6.691, 7.33, 0.204], [1.074, 8.56, 6.953], [5.377, 9.892, 4.887], [9.582, 6.725, 5.045], [7.293, 2.523, 9.902], [1.928, 11.107, 6.979], [10.711, 6.356, 1.049], [0.649, 1.31, 4.951], [3.987, 3.593, 2.436], [10.171, 9.653, 5.185], [1.254, 2.696, 1.966], [0.308, 5.204, 3.454], [6.646, 5.7, 3.823]], "Ti": [[9.974, 5.528, 10.387], [6.757, 1.538, 3.379], [7.626, 0.386, 9.6], [5.215, 6.102, 7.323], [10.865, 8.259, 0.285], [0.928, 1.587, 6.764], [4.931, 6.462, 10.862], [6.071, 9.223, 0.639], [2.388, 4.233, 6.491], [3.83, 3.994, 9.603], [4.091, 7.515, 2.542], [10.696, 8.101, 5.896], [7.108, 4.238, 9.781], [7.79, 4.213, 4.348], [4.538, 10.335, 3.2], [1.596, 6.043, 4.281], [6.312, 10.834, 6.524]]}}, "run_times": ["melt and quench on the learned potential PET-MAD-S 1.6 (with VASP's single points, to correct its pressure), 6 runs (96 to 104 atoms): 11,458 to 32,006 s each on 4 vCPUs (AMD EPYC).", "r²SCAN+rVV10 relaxation in VASP, 6 runs (96 to 104 atoms): 923 to 1,455 s each on 16 vCPUs (AMD EPYC, Intel Xeon).", "r²SCAN response to a field in VASP, 4 runs (96 to 99 atoms): 1,534 to 3,358 s each on 16 vCPUs (AMD EPYC, Intel Xeon).", "r²SCAN+rVV10 force constants in VASP, 4 runs (96 to 99 atoms): 723 to 1,663 s each on 16 vCPUs (AMD EPYC, Intel Xeon).", "r²SCAN+rVV10 elastic constants in VASP, 6 runs (96 to 104 atoms): 1,367 to 3,761 s each on 16 vCPUs (AMD EPYC, Intel Xeon).", "HSE06 levels in VASP, 4 runs (96 to 99 atoms): 433 to 484 s each on 16 vCPUs (AMD EPYC).", "r²SCAN optical spectrum in VASP, 4 runs (96 to 99 atoms): 701 to 1,302 s each on 16 vCPUs (AMD EPYC, Intel Xeon)."]}